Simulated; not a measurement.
{"formula": "ScZnAl", "space_group": "Imma", "property": "plasma frequency and Fermi velocity", "method": {"name": "r²SCAN", "program": "The DFT code and BoltzTraP2 26.3.1", "known_error": "In our tests on 28 metals, its plasma frequencies missed the measured ones by 13% in the median and were mostly too high, most of all in the magnets Fe and FeSn, at 1.7 and 2.6 times the measured."}, "notes": ["BoltzTraP2 interpolated the bands from 308 irreducible k-points. The sums over the Fermi surface are at 300 K, without spin–orbit coupling. The plasma frequency is Drude's, unscreened. All electrons are taken to have one mean free path λ, which isn't calculated. Correlations that make electrons heavier are left out."], "caution": "The crystal's structure or ground state is in some doubt; see the notes after the results.", "values": {"plasma_frequency_eV": 4.92, "rms_fermi_velocity_1e5_m_per_s": 4.65, "resistivity_times_mean_free_path_1e-16_ohm_m2": 10.8, "lowest_plasma_frequency_eV": 4.8, "highest_plasma_frequency_eV": 5.03, "resistivity_times_mean_free_path_along_best_axis_1e-16_ohm_m2": 9.92, "resistivity_times_mean_free_path_along_worst_axis_1e-16_ohm_m2": 11.9}, "structure": {"cell": {"a": 5.22, "b": 5.329, "c": 7.423}, "sites": [["Sc", "4e", 0, 0.25, 0.6256], ["Zn", "4c", 0.25, 0.25, 0.25], ["Al", "4a", 0, 0, 0]], "relaxed_in": "r²SCAN", "starting_structure": "a calculated one from the Alexandria database"}, "ground_state": {"method": "r²SCAN", "program": "dft", "energy_above_hull_meV_per_atom": 15, "magnetic_order": "none"}, "notes_on_the_results": {"notes": ["The plasma frequency is 5.03 eV along a, 4.94 along c and 4.80 along b, with a root mean square of 4.92. On their own k-mesh, these sums have 0.74 states per eV and atom at the Fermi level.", "The resistivity times λ is 9.92 × 10⁻¹⁶ Ω m² along a, 10.8 along c and 11.9 along b, with a harmonic mean of 10.8.", "The remaining notes are on the crystal's structure and ground state.", "The crystal lies 15 meV per atom above another structure of this formula, one from our own calculations in space group P6_3mc."]}, "run_times": {"this_property": ["r²SCAN single point with band energies (6 atoms, 432 k-points, bands at 125 k-points): 13 s on 4 vCPUs (AMD EPYC).", "r²SCAN single point with band energies, 2 runs (6 atoms, 432 k-points): 7 s (bands at 308 k-points) and 7 s (bands at 320 k-points) on 16 vCPUs (AMD EPYC).", "BoltzTraP2, band interpolation and Boltzmann transport, 2 runs (6 atoms, 5 bands): 7 s (308 irreducible k-points) and 8 s (125 irreducible k-points) on 4 vCPUs (AMD EPYC).", "Together these used 5.6 vCPU-minutes."]}}